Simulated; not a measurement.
{"material": "amorphous SiO₂/largely crystalline HfO₂ with an oxide layer of 75% Y and 25% Sc", "family": "dipole layers between amorphous silica and largely crystalline hafnia", "design": {"dopant": "Y", "codopant": "Sc", "share": 25}, "added_cations_1e14_per_cm2": {"Sc": 1.81, "Y": 5.44}, "method": "Learned potentials made this structure. NEP89 quenched the two films, and PET-MAD relaxed them, and then, with every mass set to 25 u, melted the middle of the stack at 5000 K, held it at 3200 K for 4.5 ps, cooled it to 1400 K in 9 ps and then to 100 K, and relaxed it. r²SCAN at 500 eV (PAW, Γ point, dipole correction) then relaxed it for up to 12 steps, towards 0.12 eV/Å. Atoms tagged 0 stayed where the potentials put them, and those tagged 2 moved as one body. The undoped stacks' and crystalline oxides' values were calculated beforehand in the DFT code, with the same PAW files. A threshold shift is the vacuum step of a blank, which is the same stack with a layer of HfO₂, less this stack's.", "check_against_measurements": "This method missed its check: for six elements, differences between mean shifts were 0.32 V off, where 0.25 was allowed and predicting no change gives 0.44. That supports a large change's direction, and not its size. The other quantities are unchecked. Measured with Sc alone, in other stacks: −0.05 V for a whole film of its oxide, with fixed charge taken out (Adachi et al., ECS Transactions 11(4), 157, 2007). Measured with Y alone, in other stacks: −0.14 V for 0.1 nm of its oxide, and −0.22 V for 0.7 nm (Zheng et al., IEEE Transactions on Electron Devices, 2022).", "limits": "There is no silicon channel, gate metal or fixed charge, and the layer was put at the interface by hand. The potentials have no explicit long-range electrostatics. PET-MAD's energies favour large dipoles more than r²SCAN's do, so it probably exaggerates differences between layers. The slab's free faces can set its gap. The melt's height is fixed by an assumed volume for each oxide, which the added thickness mostly repeats.", "note": "This is one small glass. Its step scatters from glass to glass by 0.6 to 1.2 V, depending on the layer, so only the mean of many is a prediction. A state's shares are as the DFT code divides it among the atoms, and another division would give other shares.", "zero_of_the_shifts": "The blank only adds HfO₂ to HfO₂, which should shift nothing, yet its vacuum step lies 0.26 ± 0.05 V from that of the stack with no layer, for an unknown cause. So the zero of these shifts is unsure by about that much, and those from the blank were mostly more negative than the measured ones.", "threshold_shift_of_all_cells_V": {"mean": -0.371, "standard_error": 0.071, "cells": 128, "mean_from_the_stack_with_no_layer": -0.106}, "r2SCAN": {"vacuum_step_hafnia_less_silica_eV": -1.832, "slab_gap_eV": 3.925, "highest_filled_state_shares": {"O": 0.94, "Si": 0.0, "Hf": 0.03, "Y": 0.02, "Sc": 0.0}, "lowest_empty_state_shares": {"O": 0.4, "Si": 0.0, "Hf": 0.6, "Y": 0.0, "Sc": 0.0}, "threshold_shift_V": 0.417, "largest_force_left_eV_per_angstrom": 0.364, "dopants": {"Sc": {"effective_coordination_number": 4.74, "oxygen_bond_angstrom": 2.045, "share_of_its_oxygens_on_Si": 0.62, "share_of_its_oxygens_on_Hf": 0.12}, "Y": {"effective_coordination_number": 5.9, "oxygen_bond_angstrom": 2.276, "share_of_its_oxygens_on_Si": 0.15, "share_of_its_oxygens_on_Hf": 0.81}}, "Si_O_Si_bridges": 44, "oxygens_on_one_Si": 8, "O_O_bonds": 0}, "structure_from_the_learned_potentials": {"cell_angstrom": [10.5, 10.5, 29.0], "elements": "O O O O O Si Si O Si Si Si O Si Si O O O Si O Si Si O O Si Si Si O O O O O Si O O O O O O O O Si O O O Si O O O O O O O O Si O O O Si Si O Si Si Si O Si O Si O O O O O Hf O O O Hf O Hf O O O O O O O Hf O O O Hf Hf O O O O Hf O O O O O O Hf Hf O Hf O Hf O O Hf O O Hf Hf O O Hf O Hf O Hf O Hf O Hf O O Hf O Hf O O Hf O O O O O O O Hf Hf O Y O Y Y O Sc Sc O O Y O O O Y O O Y O O", "tags": "10101100000011110010110100110001001100111010000101011100101101001011011021122222121211221221222121211111111222211122211221121112221212122121121111111111111111111111", "positions_angstrom": [[9.928, 7.269, 10.473], [6.463, 9.793, 5.189], [8.349, 6.039, 12.143], [7.145, 3.904, 5.57], [5.857, 5.066, 12.438], [9.281, 0.769, 8.915], [5.062, 9.721, 6.027], [4.737, 3.018, 6.113], [2.286, 0.317, 6.107], [1.471, 7.931, 7.376], [6.609, 5.971, 8.462], [3.157, 4.156, 7.843], [2.194, 5.698, 11.81], [9.694, 5.86, 11.235], [1.275, 8.22, 8.976], [3.214, 4.577, 12.546], [5.326, 6.929, 8.088], [5.747, 4.28, 6.305], [2.55, 7.161, 12.338], [3.699, 2.698, 7.303], [0.2, 8.666, 10.124], [4.794, 3.517, 10.639], [3.79, 0.089, 5.471], [4.705, 3.938, 12.202], [8.681, 3.822, 6.138], [6.807, 9.943, 8.456], [9.758, 9.869, 9.559], [5.914, 10.383, 12.309], [4.597, 8.189, 5.918], [6.177, 4.528, 7.856], [0.676, 4.201, 8.482], [3.948, 2.281, 10.005], [8.748, 3.639, 7.758], [8.982, 10.395, 5.25], [0.56, 5.405, 12.06], [6.737, 5.94, 10.061], [1.889, 9.407, 6.818], [8.011, 6.479, 7.742], [9.754, 2.142, 9.665], [7.649, 0.803, 8.829], [2.149, 4.225, 9.13], [4.516, 2.015, 8.522], [3.564, 0.173, 13.449], [9.978, 0.842, 7.466], [9.97, 1.032, 5.85], [5.452, 10.163, 7.566], [8.366, 7.775, 5.427], [2.404, 2.808, 9.917], [2.732, 6.909, 7.124], [0.814, 9.274, 11.494], [0.962, 0.732, 5.243], [1.255, 7.516, 17.749], [4.013, 0.997, 10.973], [2.598, 7.611, 16.732], [9.45, 2.54, 5.491], [2.49, 1.681, 6.98], [6.265, 7.693, 12.01], [7.912, 9.303, 5.768], [6.794, 9.199, 11.542], [6.532, 9.244, 9.9], [9.066, 6.73, 6.482], [6.789, 6.184, 11.667], [4.341, 6.862, 6.778], [4.889, 5.607, 5.873], [4.651, 0.898, 12.483], [9.337, 5.275, 5.8], [9.743, 3.647, 9.033], [8.305, 9.353, 12.006], [0.046, 7.358, 6.812], [2.379, 5.441, 10.181], [9.315, 4.671, 10.197], [7.828, 9.237, 7.402], [9.534, 9.38, 22.271], [1.037, 4.133, 17.769], [3.993, 5.908, 20.104], [0.147, 0.63, 21.991], [6.865, 7.63, 23.362], [5.714, 2.38, 23.801], [4.275, 2.378, 22.281], [2.906, 9.372, 23.744], [1.578, 9.403, 19.744], [0.462, 5.88, 23.807], [1.415, 2.68, 14.806], [5.715, 5.883, 23.801], [6.74, 5.782, 19.895], [9.244, 2.312, 20.11], [6.866, 4.131, 23.367], [2.905, 5.875, 23.755], [4.034, 9.225, 20.124], [0.147, 4.128, 21.994], [9.531, 2.38, 22.274], [2.577, 7.586, 19.75], [2.869, 0.628, 21.796], [5.394, 4.128, 21.985], [2.906, 2.37, 23.76], [6.38, 9.654, 16.742], [9.533, 5.88, 22.27], [3.776, 4.316, 17.987], [0.462, 2.377, 23.811], [8.992, 4.057, 18.299], [6.286, 4.056, 18.201], [3.707, 2.329, 16.285], [8.643, 4.036, 14.31], [5.026, 2.431, 17.809], [10.215, 5.85, 18.216], [6.684, 9.526, 19.687], [9.945, 2.675, 14.419], [5.396, 7.626, 21.976], [4.277, 5.876, 22.28], [2.872, 7.616, 21.795], [8.153, 2.384, 23.739], [7.84, 7.609, 19.748], [6.195, 5.868, 16.386], [1.433, 5.877, 19.72], [1.614, 7.625, 23.38], [1.612, 4.125, 23.387], [8.122, 4.13, 21.782], [4.18, 0.552, 18.232], [5.342, 5.811, 18.313], [8.122, 0.634, 21.782], [6.863, 0.631, 23.364], [9.28, 6.017, 20.064], [2.646, 0.723, 19.603], [8.153, 9.381, 23.732], [2.558, 4.154, 19.646], [3.923, 2.457, 20.021], [7.937, 0.579, 19.76], [2.87, 4.118, 21.803], [0.463, 9.378, 23.808], [4.279, 9.376, 22.273], [9.505, 2.388, 16.314], [1.614, 0.626, 23.382], [1.409, 2.425, 19.737], [0.15, 7.631, 21.986], [7.631, 3.907, 19.748], [5.714, 9.38, 23.794], [8.154, 5.884, 23.734], [8.724, 9.109, 15.189], [8.124, 7.628, 21.779], [6.652, 2.074, 19.532], [3.801, 7.538, 17.976], [5.392, 0.63, 21.979], [10.381, 2.378, 18.272], [5.214, 9.272, 18.309], [8.98, 1.036, 13.964], [2.52, 4.141, 16.035], [6.383, 7.563, 18.276], [2.46, 0.653, 15.449], [7.71, 4.19, 16.234], [9.175, 5.892, 16.5], [2.234, 9.08, 12.811], [9.584, 9.706, 13.477], [9.005, 0.591, 18.04], [1.262, 0.818, 17.791], [0.028, 9.425, 18.266], [9.045, 7.764, 18.136], [2.664, 6.309, 15.838], [4.92, 2.476, 12.978], [7.656, 7.578, 16.319], [2.802, 9.097, 16.202], [1.025, 9.878, 14.145], [7.889, 0.58, 15.972], [6.498, 2.177, 16.478], [9.253, 9.372, 20.179]]}, "structure_after_r2SCAN": {"cell_angstrom": [10.5, 10.5, 29.0], "elements": "O O O O O Si Si O Si Si Si O Si Si O O O Si O Si Si O O Si Si Si O O O O O Si O O O O O O O O Si O O O Si O O O O O O O O Si O O O Si Si O Si Si Si O Si O Si O O O O O Hf O O O Hf O Hf O O O O O O O Hf O O O Hf Hf O O O O Hf O O O O O O Hf Hf O Hf O Hf O O Hf O O Hf Hf O O Hf O Hf O Hf O Hf O Hf O O Hf O Hf O O Hf O O O O O O O Hf Hf O Y O Y Y O Sc Sc O O Y O O O Y O O Y O O", "tags": "10101100000011110010110100110001001100111010000101011100101101001011011021122222121211221221222121211111111222211122211221121112221212122121121111111111111111111111", "positions_angstrom": [[9.913, 7.161, 10.313], [6.463, 9.793, 5.189], [8.356, 6.119, 12.122], [7.145, 3.904, 5.57], [5.892, 5.041, 12.416], [9.317, 0.735, 8.928], [5.062, 9.721, 6.027], [4.737, 3.018, 6.113], [2.286, 0.317, 6.107], [1.471, 7.931, 7.376], [6.609, 5.971, 8.462], [3.157, 4.156, 7.843], [2.244, 5.704, 11.77], [9.7, 5.838, 11.219], [1.314, 8.204, 8.975], [3.232, 4.539, 12.569], [5.326, 6.929, 8.088], [5.747, 4.28, 6.305], [2.716, 7.147, 12.207], [3.699, 2.698, 7.303], [0.206, 8.572, 10.107], [4.757, 3.577, 10.58], [3.79, 0.089, 5.471], [4.74, 3.927, 12.152], [8.681, 3.822, 6.138], [6.807, 9.943, 8.456], [9.838, 9.857, 9.583], [6.088, 10.396, 12.237], [4.597, 8.189, 5.918], [6.177, 4.528, 7.856], [0.676, 4.201, 8.482], [3.954, 2.297, 9.983], [8.748, 3.639, 7.758], [8.982, 10.395, 5.25], [0.601, 5.469, 12.05], [6.761, 5.92, 10.051], [1.889, 9.407, 6.818], [8.011, 6.479, 7.742], [9.79, 2.116, 9.669], [7.68, 0.763, 8.886], [2.148, 4.198, 9.12], [4.516, 2.015, 8.522], [3.694, 0.108, 13.236], [9.978, 0.842, 7.466], [9.97, 1.032, 5.85], [5.452, 10.163, 7.566], [8.366, 7.775, 5.427], [2.393, 2.776, 9.913], [2.732, 6.909, 7.124], [0.775, 9.016, 11.554], [0.962, 0.732, 5.243], [1.176, 7.45, 16.772], [4.14, 0.977, 10.86], [2.544, 7.477, 15.827], [9.45, 2.54, 5.491], [2.49, 1.681, 6.98], [6.173, 7.656, 11.983], [7.912, 9.303, 5.768], [6.797, 9.11, 11.458], [6.476, 9.181, 9.846], [9.066, 6.73, 6.482], [6.791, 6.18, 11.642], [4.341, 6.862, 6.778], [4.889, 5.607, 5.873], [4.782, 0.87, 12.348], [9.337, 5.275, 5.8], [9.747, 3.625, 9.033], [8.321, 9.049, 11.836], [0.046, 7.358, 6.812], [2.412, 5.4, 10.165], [9.327, 4.583, 10.26], [7.828, 9.237, 7.402], [9.394, 9.303, 21.382], [0.982, 4.049, 16.938], [3.861, 5.857, 19.233], [0.006, 0.553, 21.102], [6.725, 7.552, 22.473], [5.574, 2.302, 22.912], [4.134, 2.301, 21.392], [2.766, 9.294, 22.854], [1.402, 9.306, 18.752], [0.322, 5.803, 22.918], [1.4, 2.554, 14.11], [5.574, 5.806, 22.912], [6.608, 5.741, 19.042], [9.142, 2.264, 19.244], [6.726, 4.053, 22.478], [2.764, 5.797, 22.866], [3.888, 9.2, 19.215], [0.007, 4.051, 21.105], [9.391, 2.303, 21.384], [2.439, 7.546, 18.85], [2.728, 0.551, 20.907], [5.254, 4.051, 21.096], [2.765, 2.293, 22.871], [6.277, 9.524, 15.787], [9.392, 5.803, 21.381], [3.692, 4.295, 17.16], [0.322, 2.3, 22.922], [8.913, 3.983, 17.396], [6.216, 4.016, 17.353], [3.784, 2.408, 15.47], [8.644, 3.785, 13.418], [4.965, 2.409, 17.079], [10.115, 5.736, 17.333], [6.544, 9.517, 18.74], [9.965, 2.449, 13.584], [5.255, 7.549, 21.086], [4.137, 5.799, 21.391], [2.732, 7.539, 20.906], [8.013, 2.306, 22.85], [7.724, 7.549, 18.876], [6.164, 5.775, 15.543], [1.298, 5.843, 18.817], [1.474, 7.548, 22.491], [1.472, 4.048, 22.498], [7.982, 4.053, 20.893], [3.966, 0.436, 17.204], [5.254, 5.747, 17.447], [7.982, 0.557, 20.893], [6.722, 0.553, 22.475], [9.126, 5.851, 19.202], [2.503, 0.594, 18.712], [8.013, 9.303, 22.842], [2.426, 4.104, 18.747], [3.829, 2.35, 19.089], [7.837, 0.528, 18.887], [2.729, 4.04, 20.914], [0.323, 9.3, 22.919], [4.139, 9.299, 21.384], [9.458, 2.311, 15.475], [1.474, 0.549, 22.493], [1.312, 2.337, 18.888], [0.01, 7.553, 21.097], [7.566, 3.893, 18.871], [5.574, 9.303, 22.905], [8.014, 5.806, 22.845], [9.069, 9.107, 14.967], [7.984, 7.55, 20.89], [6.559, 2.041, 18.723], [3.698, 7.495, 17.086], [5.252, 0.553, 21.09], [10.286, 2.317, 17.423], [5.117, 9.204, 17.366], [8.921, 0.832, 13.237], [2.512, 4.087, 15.104], [6.286, 7.51, 17.395], [2.477, 0.694, 15.074], [7.687, 4.08, 15.318], [9.129, 5.8, 15.582], [2.393, 9.0, 12.88], [9.787, 9.556, 13.08], [8.918, 0.57, 17.201], [1.175, 0.738, 16.948], [-0.179, 9.321, 17.142], [8.956, 7.576, 17.321], [2.618, 6.193, 14.939], [5.03, 2.447, 12.847], [7.606, 7.487, 15.476], [2.838, 8.843, 15.065], [1.031, 10.131, 13.832], [7.8, 0.518, 15.156], [6.485, 2.072, 15.795], [9.095, 9.288, 19.274]]}, "run_times": ["melt and quench of 2 cells with the learned potential PET-MAD, 64 runs (164 atoms): 2,374 to 6,176 s each on 4 vCPUs (AMD EPYC, Intel Xeon).", "r²SCAN relaxation, 128 runs (164 atoms): 116 to 1,543 s each on 16 vCPUs (AMD EPYC, Intel Xeon).", "HSE06 single point, 4 runs (164 atoms): 417 to 856 s each on 16 vCPUs (AMD EPYC, Intel Xeon)."]}